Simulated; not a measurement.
{"material": "amorphous SiO₂/largely crystalline HfO₂ with an oxide layer of 50% Na and 50% Nb", "family": "dipole layers between amorphous silica and largely crystalline hafnia", "design": {"dopant": "Na", "codopant": "Nb", "share": 50}, "added_cations_1e14_per_cm2": {"Na": 3.63, "Nb": 3.63}, "method": "Learned potentials made this structure. NEP89 quenched the two films, and PET-MAD relaxed them, and then, with every mass set to 25 u, melted the middle of the stack at 5000 K, held it at 3200 K for 4.5 ps, cooled it to 1400 K in 9 ps and then to 100 K, and relaxed it. r²SCAN at 500 eV (PAW, Γ point, dipole correction) then relaxed it for up to 12 steps, towards 0.12 eV/Å. Atoms tagged 0 stayed where the potentials put them, and those tagged 2 moved as one body. The undoped stacks' and crystalline oxides' values were calculated beforehand in the DFT code, with the same PAW files. A threshold shift is the vacuum step of a blank, which is the same stack with a layer of HfO₂, less this stack's.", "check_against_measurements": "This method missed its check: for six elements, differences between mean shifts were 0.32 V off, where 0.25 was allowed and predicting no change gives 0.44. That supports a large change's direction, and not its size. The other quantities are unchecked. No measured shift was compared for Na. No measured shift was compared for Nb.", "limits": "There is no silicon channel, gate metal or fixed charge, and the layer was put at the interface by hand. The potentials have no explicit long-range electrostatics. PET-MAD's energies favour large dipoles more than r²SCAN's do, so it probably exaggerates differences between layers. The slab's free faces can set its gap. The melt's height is fixed by an assumed volume for each oxide, which the added thickness mostly repeats.", "note": "This is one small glass. Its step scatters from glass to glass by 0.6 to 1.2 V, depending on the layer, so only the mean of many is a prediction. A state's shares are as the DFT code divides it among the atoms, and another division would give other shares.", "zero_of_the_shifts": "The blank only adds HfO₂ to HfO₂, which should shift nothing, yet its vacuum step lies 0.26 ± 0.05 V from that of the stack with no layer, for an unknown cause. So the zero of these shifts is unsure by about that much, and those from the blank were mostly more negative than the measured ones.", "threshold_shift_of_all_cells_V": {"mean": -1.181, "standard_error": 0.086, "cells": 126, "mean_from_the_stack_with_no_layer": -0.92}, "r2SCAN": {"vacuum_step_hafnia_less_silica_eV": -0.559, "slab_gap_eV": 3.554, "highest_filled_state_shares": {"O": 0.95, "Si": 0.0, "Hf": 0.04, "Na": 0.0, "Nb": 0.0}, "lowest_empty_state_shares": {"O": 0.35, "Si": 0.0, "Hf": 0.05, "Na": 0.01, "Nb": 0.6}, "threshold_shift_V": -1.081, "largest_force_left_eV_per_angstrom": 0.105, "dopants": {"Na": {"effective_coordination_number": 3.97, "oxygen_bond_angstrom": 2.41, "share_of_its_oxygens_on_Si": 0.39, "share_of_its_oxygens_on_Hf": 0.61}, "Nb": {"effective_coordination_number": 4.74, "oxygen_bond_angstrom": 1.915, "share_of_its_oxygens_on_Si": 0.25, "share_of_its_oxygens_on_Hf": 0.56}}, "Si_O_Si_bridges": 43, "oxygens_on_one_Si": 10, "O_O_bonds": 0}, "HSE06_on_that_structure": {"vacuum_step_hafnia_less_silica_eV": -0.672, "slab_gap_eV": 4.633}, "structure_from_the_learned_potentials": {"cell_angstrom": [10.5, 10.5, 29.0], "elements": "O O Si O Si O Si O O O O Si O Si O O Si O O O O O O Si O O O O Si O O O Si Si Si O O Si O O Si O Si O O Si Si O O Si O Si Si O Si Si O O O O O O O O O O O Si O O Si Si O O Hf Hf O O O Hf Hf O O O O Hf Hf O Hf O Hf Hf O O O O O O O Hf Hf O O O O O O O O O Hf Hf O O O Hf Hf O O Hf O Hf O O O O Hf O Hf Hf O Hf Hf O O O O O Hf O Hf O O O Na Nb O O O O O Nb O Na Nb O O O O O O Nb Na Na", "tags": "00001100111011010101000000110000100001011011001110101111010001100100101011122122111212212221211121221111211112211212122221222111222112221212122111111111111111111111", "positions_angstrom": [[2.664, 7.051, 7.485], [5.564, 3.476, 7.957], [6.219, 0.589, 6.987], [2.446, 10.055, 8.897], [4.238, 4.264, 11.713], [5.798, 10.5, 10.132], [6.163, 3.412, 6.456], [1.375, 8.033, 5.452], [8.341, 9.968, 10.044], [6.783, 6.546, 10.072], [9.849, 8.308, 11.635], [8.824, 4.387, 7.274], [5.139, 5.619, 11.857], [4.88, 2.588, 14.316], [7.292, 1.156, 8.099], [0.385, 5.737, 11.442], [5.41, 6.345, 5.963], [4.12, 7.022, 9.849], [6.736, 7.254, 5.653], [0.336, 10.2, 10.118], [0.376, 8.959, 7.704], [8.032, 5.595, 7.954], [9.531, 3.603, 8.514], [0.558, 3.048, 8.536], [3.46, 4.846, 8.535], [6.916, 9.828, 6.252], [4.296, 3.428, 13.052], [7.577, 1.832, 10.864], [0.179, 8.973, 6.106], [4.008, 6.889, 5.269], [3.392, 2.081, 8.557], [5.607, 4.732, 5.639], [1.194, 4.301, 11.422], [7.649, 8.38, 6.444], [3.836, 6.4, 8.412], [9.908, 4.815, 6.134], [5.872, 1.86, 5.99], [9.594, 9.874, 11.102], [5.21, 6.528, 7.561], [1.25, 7.782, 9.899], [10.174, 3.305, 13.943], [7.77, 8.082, 8.055], [5.396, 6.864, 10.842], [9.352, 6.69, 9.693], [9.162, 8.438, 5.807], [3.307, 0.58, 7.934], [7.936, 6.805, 8.976], [10.304, 4.551, 15.015], [0.801, 3.511, 12.755], [0.934, 4.253, 6.028], [2.717, 4.826, 11.573], [4.21, 3.451, 8.82], [7.275, 0.693, 9.763], [3.77, 1.425, 14.708], [1.107, 9.226, 9.116], [5.63, 9.833, 11.608], [0.987, 2.714, 5.406], [4.646, 3.448, 10.39], [1.383, 4.032, 7.558], [1.86, 5.415, 5.395], [4.829, 0.07, 7.683], [0.999, 3.353, 10.092], [9.617, 0.39, 12.305], [2.594, 0.757, 6.479], [7.766, 3.491, 6.475], [8.126, 3.023, 19.032], [0.278, 0.039, 5.599], [2.464, 6.873, 5.865], [5.438, 8.218, 11.642], [0.528, 1.597, 7.788], [10.493, 7.143, 10.715], [1.073, 1.298, 6.258], [5.035, 2.372, 17.962], [10.491, 1.49, 17.769], [9.303, 5.295, 19.509], [2.424, 8.824, 23.311], [0.954, 8.827, 21.917], [4.96, 3.607, 15.576], [8.924, 8.835, 21.71], [2.426, 1.822, 23.31], [8.651, 9.034, 19.32], [2.915, 10.306, 19.278], [7.606, 5.657, 18.724], [1.278, 0.075, 23.731], [6.895, 7.298, 16.398], [2.425, 5.32, 23.308], [10.342, 3.573, 22.195], [10.421, 3.629, 20.12], [7.678, 5.325, 23.295], [3.723, 7.073, 23.68], [5.088, 7.074, 22.205], [3.762, 1.858, 19.58], [3.722, 0.073, 23.686], [4.317, 3.687, 20.139], [6.768, 8.546, 18.967], [5.283, 0.49, 19.783], [8.925, 1.824, 21.713], [5.574, 9.211, 14.732], [0.957, 5.323, 21.912], [5.086, 0.074, 22.207], [3.541, 5.671, 19.663], [10.478, 10.276, 20.066], [8.269, 10.392, 14.761], [7.941, 1.853, 16.643], [3.67, 8.828, 21.725], [4.235, 7.776, 17.874], [9.841, 7.252, 19.933], [5.087, 6.783, 20.1], [10.431, 1.973, 14.83], [6.2, 8.825, 21.911], [5.089, 3.573, 22.204], [7.933, 1.206, 13.04], [8.082, 0.453, 19.437], [6.202, 1.822, 21.918], [2.385, 5.146, 17.911], [10.343, 7.074, 22.193], [1.627, 8.878, 19.809], [8.975, 7.077, 23.663], [6.532, 0.072, 23.729], [7.677, 8.826, 23.296], [8.928, 5.326, 21.71], [6.092, 6.778, 18.161], [1.278, 3.574, 23.731], [8.973, 0.077, 23.673], [3.674, 1.821, 21.724], [2.781, 8.701, 14.291], [7.212, 9.195, 16.007], [1.178, 8.508, 17.921], [7.68, 1.823, 23.3], [10.34, 0.077, 22.198], [3.722, 3.57, 23.68], [4.63, 9.615, 18.27], [9.69, 1.828, 19.506], [6.202, 5.325, 21.91], [6.533, 3.578, 23.726], [1.28, 7.072, 23.726], [4.847, 5.125, 17.923], [8.973, 3.576, 23.666], [9.557, 0.74, 16.164], [3.674, 5.32, 21.724], [6.874, 1.62, 18.264], [0.956, 1.825, 21.916], [6.534, 7.076, 23.724], [3.368, 9.936, 16.519], [8.354, 3.868, 10.905], [4.063, 10.045, 14.285], [10.155, 5.171, 17.674], [0.668, 9.93, 15.644], [6.937, 10.109, 12.442], [6.247, 1.908, 13.924], [2.341, 3.898, 15.757], [1.878, 8.748, 16.215], [2.631, 2.539, 18.082], [2.606, 6.552, 13.532], [3.796, 3.765, 17.122], [6.091, 10.405, 17.145], [1.511, 6.832, 15.681], [8.847, 9.448, 17.307], [2.181, 7.04, 20.106], [4.297, 10.35, 12.417], [8.749, 3.166, 13.202], [1.066, 5.173, 16.44], [8.208, 4.237, 16.558], [1.907, 1.563, 16.11]]}, "structure_after_r2SCAN": {"cell_angstrom": [10.5, 10.5, 29.0], "elements": "O O Si O Si O Si O O O O Si O Si O O Si O O O O O O Si O O O O Si O O O Si Si Si O O Si O O Si O Si O O Si Si O O Si O Si Si O Si Si O O O O O O O O O O O Si O O Si Si O O Hf Hf O O O Hf Hf O O O O Hf Hf O Hf O Hf Hf O O O O O O O Hf Hf O O O O O O O O O Hf Hf O O O Hf Hf O O Hf O Hf O O O O Hf O Hf Hf O Hf Hf O O O O O Hf O Hf O O O Na Nb O O O O O Nb O Na Nb O O O O O O Nb Na Na", "tags": "00001100111011010101000000110000100001011011001110101111010001100100101011122122111212212221211121221111211112211212122221222111222112221212122111111111111111111111", "positions_angstrom": [[2.664, 7.051, 7.485], [5.564, 3.476, 7.957], [6.219, 0.589, 6.987], [2.446, 10.055, 8.897], [4.21, 4.374, 11.666], [5.788, 10.589, 10.122], [6.163, 3.412, 6.456], [1.375, 8.033, 5.452], [8.321, 10.011, 10.055], [6.773, 6.577, 10.06], [9.824, 8.36, 11.632], [8.824, 4.387, 7.274], [5.13, 5.707, 11.824], [4.868, 2.802, 14.279], [7.292, 1.156, 8.099], [0.365, 5.794, 11.447], [5.41, 6.345, 5.963], [4.119, 7.085, 9.821], [6.736, 7.254, 5.653], [0.318, 10.235, 10.106], [0.376, 8.959, 7.704], [8.032, 5.595, 7.954], [9.531, 3.603, 8.514], [0.558, 3.048, 8.536], [3.46, 4.846, 8.535], [6.916, 9.828, 6.252], [4.2, 3.58, 13.022], [7.589, 1.914, 10.82], [0.179, 8.973, 6.106], [4.008, 6.889, 5.269], [3.392, 2.081, 8.557], [5.607, 4.732, 5.639], [1.198, 4.368, 11.387], [7.649, 8.38, 6.444], [3.836, 6.4, 8.412], [9.908, 4.815, 6.134], [5.872, 1.86, 5.99], [9.578, 9.933, 11.106], [5.21, 6.528, 7.561], [1.233, 7.814, 9.906], [10.178, 3.492, 13.894], [7.77, 8.082, 8.055], [5.393, 6.954, 10.822], [9.342, 6.71, 9.694], [9.162, 8.438, 5.807], [3.307, 0.58, 7.934], [7.93, 6.808, 8.973], [10.273, 4.778, 14.92], [0.866, 3.617, 12.753], [0.934, 4.253, 6.028], [2.706, 4.938, 11.434], [4.21, 3.451, 8.82], [7.273, 0.746, 9.761], [3.784, 1.627, 14.683], [1.093, 9.253, 9.12], [5.608, 9.943, 11.607], [0.987, 2.714, 5.406], [4.644, 3.488, 10.39], [1.383, 4.032, 7.558], [1.86, 5.415, 5.395], [4.829, 0.07, 7.683], [0.993, 3.378, 10.087], [9.597, 0.468, 12.29], [2.594, 0.757, 6.479], [7.766, 3.491, 6.475], [8.026, 3.351, 18.882], [0.278, 0.039, 5.599], [2.464, 6.873, 5.865], [5.463, 8.319, 11.603], [0.528, 1.597, 7.788], [10.466, 7.193, 10.716], [1.073, 1.298, 6.258], [4.977, 2.744, 17.933], [10.414, 1.866, 17.732], [9.276, 5.721, 19.453], [2.319, 9.232, 23.247], [0.848, 9.235, 21.854], [4.928, 3.851, 15.518], [8.819, 9.243, 21.646], [2.321, 2.23, 23.247], [8.544, 9.414, 19.316], [2.822, 10.669, 19.201], [7.533, 6.023, 18.79], [1.173, 0.483, 23.668], [6.912, 7.576, 16.391], [2.32, 5.728, 23.245], [10.236, 3.981, 22.132], [10.308, 4.022, 20.057], [7.573, 5.733, 23.231], [3.618, 7.481, 23.617], [4.983, 7.482, 22.141], [3.681, 2.225, 19.515], [3.617, 0.481, 23.622], [4.187, 4.078, 20.059], [6.675, 8.912, 18.897], [5.19, 0.852, 19.721], [8.82, 2.232, 21.649], [5.513, 9.407, 14.718], [0.852, 5.731, 21.848], [4.981, 0.482, 22.144], [3.451, 6.057, 19.584], [10.377, 10.675, 20.007], [8.226, 10.636, 14.745], [7.858, 2.139, 16.547], [3.565, 9.236, 21.661], [4.168, 8.098, 17.808], [9.798, 7.671, 19.879], [5.003, 7.154, 20.04], [10.417, 2.188, 14.809], [6.095, 9.233, 21.848], [4.984, 3.981, 22.141], [7.927, 1.354, 13.012], [7.975, 0.819, 19.42], [6.097, 2.23, 21.855], [2.301, 5.483, 17.834], [10.238, 7.482, 22.13], [1.52, 9.263, 19.752], [8.87, 7.485, 23.599], [6.427, 0.48, 23.666], [7.572, 9.234, 23.233], [8.823, 5.734, 21.646], [6.037, 7.11, 18.133], [1.173, 3.982, 23.668], [8.868, 0.485, 23.61], [3.569, 2.229, 21.661], [2.693, 8.927, 14.252], [7.15, 9.48, 15.999], [1.098, 8.848, 17.87], [7.575, 2.231, 23.237], [10.235, 0.485, 22.134], [3.617, 3.978, 23.617], [4.528, 9.937, 18.21], [9.569, 2.219, 19.451], [6.097, 5.733, 21.847], [6.428, 3.986, 23.662], [1.175, 7.48, 23.662], [4.781, 5.489, 17.828], [8.868, 3.984, 23.602], [9.491, 1.036, 16.173], [3.569, 5.728, 21.661], [6.785, 1.924, 18.178], [0.851, 2.233, 21.852], [6.429, 7.484, 23.661], [3.273, 10.219, 16.444], [8.279, 3.986, 10.912], [4.007, 10.241, 14.258], [10.052, 5.508, 17.588], [0.56, 10.179, 15.579], [6.9, 10.258, 12.454], [6.248, 2.17, 13.837], [2.305, 4.224, 15.681], [1.778, 9.021, 16.153], [2.572, 2.88, 17.988], [2.312, 6.822, 13.432], [3.753, 4.103, 17.053], [5.986, 10.718, 17.07], [1.368, 7.116, 15.611], [8.778, 9.804, 17.303], [2.112, 7.436, 20.048], [4.261, 10.459, 12.379], [8.787, 3.323, 13.097], [0.982, 5.458, 16.373], [8.127, 4.547, 16.517], [1.878, 1.846, 16.052]]}, "run_times": ["melt and quench of 2 cells with the learned potential PET-MAD, 64 runs (164 atoms): 2,143 to 8,063 s each on 4 vCPUs (AMD EPYC, Intel Xeon).", "r²SCAN relaxation, 127 runs (164 atoms): 98 to 1,112 s each on 16 vCPUs (AMD EPYC, Intel Xeon).", "HSE06 single point, 3 runs (164 atoms): 463 to 929 s each on 16 vCPUs (AMD EPYC, Intel Xeon)."]}